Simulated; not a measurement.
{"title": "The residual resistivity of TiSi2 (C54) with P on sites of Si, 2.9 for each 100 of all its sites, which is 4% of its Si sites", "composition, at.%": {"Ti": 33.3, "Si": 63.8, "P": 2.9}, "the perfect crystal": "TiSi2 (C54), Fddd (70)", "series": ["The residual resistivity of TiSi2 (C54) with P on sites of Si", "The residual resistivity of TiSi2 (C54) with defects, about 3 for each 100 of all the crystal's sites", "The residual resistivity of silicides with P on sites of Si, about 3 for each 100 of all the crystal's sites"], "method": "The Kubo–Greenwood formula, summed by our own script on the levels and velocities of plane-wave PAW DFT in VASP 6.6.1, in r²SCAN, PBEsol and LDA, all on structures that PBEsol relaxed at 400 eV on 2×2×2 k-points. Each method has one self-consistent run on each cell, on 8 other inequivalent k-points, at 400 eV, with a Gaussian smearing of 0.1 eV and the PBE PAW datasets Si, P and Ti_pv. The runs have no spin, and no moments were tried. A periodic cell conducts perfectly by itself, so each one's conductivity, as a mean over directions, was summed with an added scattering rate η of 0.1 to 0.5 eV (a Lorentzian's half width), and fitted to 1/(ρ + aη) + cη. The result is the cells' mean ρ, and the extrapolation is our own. The atoms are at rest, so it leaves out phonons, as well as grain boundaries, surfaces, spin–orbit coupling and localisation beyond the cell.", "structures found by": "Three supercells of different shapes each had 70 Ti and 140 Si sites. In each, 6 random Si atoms were replaced by P. Each cell was shaken and relaxed on the learned potential PET-MAD, and PBEsol then relaxed its atoms and its cell. The disorder is frozen in, and wasn't annealed. We didn't calculate whether the crystal would hold so much, or would hold it in this form, so a real film may instead have other defects, clusters or a second phase.", "our tests": "We compared about 680 of our results with about 3 defects for each 100 sites, in PBEsol, with the dilute limit by another method and program, which they needn't match exactly. In hosts with ample carriers, about 530 defects with no spin gave a median of 0.99 times that limit, with four fifths between 0.78 and 1.22 times, and all between 0.3 and 2.5. Another 70 weak scatterers, whose limit is under 5 µΩ·cm, gave 0.8 to 2.3 times, and 34 that were run with spin 0.2 to 1.9. In semimetals and other hosts with few carriers, 46 gave 0.1 to 3.3 times. That leaves out the cases that we call unresolved and ten whose guests lay in another place, and no larger amount was compared. The functionals share these errors, so their spread is no bound on them.", "lab check": "This method narrowly passed its lab check on crystals. r²SCAN (or PBEsol, for three with moments) was off by a factor of 1.32 on average, where our limit for passing is 1.35, against the measured residual resistivities of 21 crystals with 2 to 26% of vacancies or solutes. It gave 0.6 to 1.3 times the measured value, but 3.5 times for one nitride whose perfect crystal is unstable. It put in the right order all ten pairs that differ only in amount, and whose measured values differ by over 20%. None had interstitials or exchanged atoms, and none was of NiAl, TiN, Ru, Mo, Rh or Ir.", "doubts": ["The perfect crystal should give zero, but gives 1.1 µΩ·cm in r²SCAN, 1.4 µΩ·cm in PBEsol and 1.4 µΩ·cm in LDA, as the fit can take low transitions between a crystal's own bands for scattering. This value may be too high by about as much.", "Some of these results are doubtful; see the notes after them."], "the methods' range, as % of their mean": 6, "each element's rough share of the states at the Fermi level within the atoms' spheres, in r²SCAN, %": {"Ti": 82, "Si": 17, "P": 1}, "the first cell": {"vectors, Å": [[-4.753, -12.251, 4.24], [4.759, 4.089, 12.74], [-11.889, 8.171, 4.246]], "atoms, Å": [["Si", -3.57, -8.85, 6.36], ["Si", -14.28, -2.75, 12.72], ["Si", -2.37, -5.42, 8.49], ["Si", -3.58, -3.37, 6.37], ["Si", -3.58, -0.7, 6.4], ["Si", -2.37, -2.77, 8.47], ["Si", -2.37, 2.75, 8.5], ["Si", -1.18, 0.74, 6.37], ["Si", -1.2, 3.39, 6.36], ["Si", 0.02, 1.34, 8.47], ["Si", -4.75, -5.41, 12.74], ["Si", -3.56, -7.45, 10.61], ["Si", -3.57, -4.78, 10.61], ["Si", -2.38, -6.81, 12.73], ["Si", -2.39, -1.33, 12.75], ["Si", -1.18, -3.39, 10.61], ["Si", 0.01, -2.78, 12.74], ["Si", 0.0, 2.74, 12.75], ["Si", 1.25, 0.74, 10.58], ["Si", 1.17, 3.39, 10.62], ["Si", 2.39, 1.34, 12.73], ["Si", -2.36, -5.4, 16.97], ["Si", -1.19, -7.46, 14.84], ["Si", -1.18, -4.78, 14.85], ["Si", -4.77, -10.92, 4.23], ["Si", -4.75, -5.42, 4.24], ["Si", 1.2, -3.37, 14.86], ["Si", 1.19, -0.69, 14.84], ["Si", -2.38, -6.82, 4.24], ["Si", -1.17, -3.39, 2.1], ["Si", -1.22, -0.75, 2.1], ["Si", -11.84, 5.39, 8.47], ["Si", -4.76, -9.47, 8.49], ["Si", -5.94, 0.71, 6.35], ["Si", -5.95, 3.38, 6.38], ["Si", -4.76, 1.34, 8.48], ["Si", -9.49, -5.42, 12.73], ["Si", -3.56, 4.79, 6.36], ["Si", -8.31, -4.78, 10.61], ["Si", -2.37, 5.42, 8.49], ["Si", -7.13, -1.34, 12.74], ["Si", -5.94, -3.37, 10.62], ["Si", -5.95, -0.7, 10.62], ["Si", -4.75, -2.74, 12.73], ["Si", -4.75, 2.75, 12.74], ["Si", -3.61, 0.74, 10.61], ["Si", -3.56, 3.39, 10.62], ["Si", -2.39, 1.35, 12.74], ["Si", -2.37, 6.83, 12.75], ["Si", -1.19, 4.79, 10.61], ["Si", -5.93, -4.78, 14.87], ["Si", -0.01, 5.39, 12.73], ["Si", -4.75, -1.34, 16.99], ["Si", -3.57, -3.37, 14.87], ["Si", -3.58, -0.7, 14.87], ["Si", -2.36, -2.74, 16.97], ["Si", -7.13, -1.33, 4.25], ["Si", -1.19, 0.71, 14.84], ["Si", -1.18, 3.38, 14.87], ["Si", -4.8, -2.78, 4.24], ["Si", -4.77, 2.75, 4.27], ["Si", -3.57, 0.72, 2.1], ["Si", -2.37, 1.32, 4.25], ["Si", -7.14, -5.42, 8.48], ["Si", -5.9, -7.42, 6.35], ["Si", -5.95, -4.78, 6.36], ["Si", -4.75, -6.82, 8.49], ["Si", -4.76, -1.34, 8.51], ["Si", -8.32, 4.79, 6.38], ["Si", -13.03, -4.81, 10.63], ["Si", -7.13, 5.42, 8.51], ["Si", -11.88, -1.3, 12.72], ["Si", -10.7, -3.37, 10.64], ["Si", -10.7, -0.7, 10.61], ["Si", -9.52, -2.74, 12.76], ["Si", -9.51, 2.75, 12.74], ["Si", -8.32, 0.71, 10.61], ["Si", -8.32, 3.39, 10.62], ["Si", -7.13, 1.34, 12.74], ["Si", -7.12, 6.82, 12.74], ["Si", -5.94, 4.78, 10.62], ["Si", -5.89, 7.41, 10.62], ["Si", -4.75, 5.42, 12.74], ["Si", -9.46, -1.3, 16.98], ["Si", -8.32, -3.38, 14.87], ["Si", -8.31, -0.69, 14.85], ["Si", -7.13, -2.74, 16.98], ["Si", -7.13, 2.75, 16.99], ["Si", -5.94, 0.71, 14.86], ["Si", -5.94, 3.39, 14.87], ["Si", -4.75, 1.34, 16.99], ["Si", -9.51, 2.75, 4.24], ["Si", -3.56, 4.79, 14.86], ["Si", -3.56, 7.47, 14.86], ["Si", -7.13, 1.34, 4.23], ["Si", -11.88, -5.42, 8.49], ["Si", -10.74, -7.43, 6.37], ["Si", -10.69, -4.78, 6.37], ["Si", -9.52, -6.82, 8.5], ["Si", -9.51, -1.33, 8.49], ["Si", -8.32, -3.38, 6.37], ["Si", -8.32, -0.7, 6.37], ["Si", -7.14, -2.74, 8.5], ["Si", -7.14, 2.75, 8.49], ["Si", -13.08, 0.72, 10.61], ["Si", -1.19, -4.78, 6.35], ["Si", -11.89, 1.34, 12.74], ["Si", 0.01, -1.34, 8.46], ["Si", -10.69, 4.79, 10.61], ["Si", -10.74, 7.44, 10.58], ["Si", -9.5, 5.43, 12.74], ["Si", 2.34, 2.82, 8.49], ["Si", -13.08, -0.68, 14.85], ["Si", 0.01, -5.43, 12.73], ["Si", -10.7, 0.71, 14.87], ["Si", -10.7, 3.39, 14.85], ["Si", -9.51, 1.35, 16.99], ["Si", -9.52, 6.83, 16.97], ["Si", -8.32, 4.79, 14.86], ["Si", -8.33, 7.44, 14.85], ["Si", -7.13, 5.43, 16.98], ["Si", -7.14, 10.92, 16.95], ["Si", -5.91, 8.89, 14.89], ["Si", -10.67, -0.68, 19.12], ["Si", -9.5, 5.43, 4.27], ["Si", -14.26, -1.3, 8.48], ["Si", -8.32, 0.72, 19.13], ["Si", -13.07, -0.7, 6.36], ["Si", -11.89, -2.74, 8.51], ["Si", -11.89, 2.74, 8.48], ["Si", -10.7, 0.71, 6.36], ["Si", -10.69, 3.39, 6.36], ["Si", -9.51, 1.34, 8.49], ["Si", -9.51, 6.81, 8.48], ["P", -15.47, -3.34, 10.6], ["P", -1.19, -0.73, 10.61], ["P", -2.39, -1.31, 4.24], ["P", -8.32, -8.9, 6.37], ["P", -8.34, 8.91, 10.58], ["P", -7.09, 9.48, 12.79], ["Ti", -1.19, -6.12, 10.61], ["Ti", -2.38, -8.18, 8.48], ["Ti", -1.18, 1.99, 10.61], ["Ti", -2.35, -0.01, 8.53], ["Ti", -3.56, -6.12, 14.86], ["Ti", 0.0, 4.09, 8.49], ["Ti", -1.18, -2.04, 14.85], ["Ti", -2.37, -4.08, 12.73], ["Ti", -3.55, -2.03, 2.16], ["Ti", -0.01, -0.01, 12.67], ["Ti", -5.94, -10.21, 6.37], ["Ti", 2.38, 4.1, 12.73], ["Ti", -3.56, -6.11, 6.37], ["Ti", -4.75, -8.17, 4.23], ["Ti", -1.2, -2.02, 6.31], ["Ti", -2.38, -4.03, 4.23], ["Ti", 1.21, 2.03, 6.36], ["Ti", -0.01, 0.0, 4.19], ["Ti", -3.56, 6.12, 10.62], ["Ti", -4.75, 4.09, 8.49], ["Ti", -5.94, -2.04, 14.86], ["Ti", -7.13, -4.08, 12.74], ["Ti", -3.56, 2.05, 14.87], ["Ti", -4.75, 0.0, 12.74], ["Ti", -1.15, 6.15, 14.86], ["Ti", -2.37, 4.09, 12.74], ["Ti", -8.32, -6.18, 6.37], ["Ti", -4.73, -4.1, 17.03], ["Ti", -5.94, -2.03, 6.38], ["Ti", -7.13, -4.08, 4.24], ["Ti", -3.56, 2.04, 6.37], ["Ti", -4.71, -0.01, 4.24], ["Ti", -5.94, -6.12, 10.61], ["Ti", -7.15, -8.17, 8.44], ["Ti", -3.53, -2.02, 10.61], ["Ti", -4.76, -4.08, 8.49], ["Ti", -10.76, -2.07, 14.91], ["Ti", -11.91, -4.07, 12.78], ["Ti", -8.32, 2.05, 14.86], ["Ti", -9.51, 0.01, 12.74], ["Ti", -5.94, 6.14, 14.86], ["Ti", -7.13, 4.08, 12.74], ["Ti", -8.32, -2.03, 19.11], ["Ti", -4.78, 8.19, 12.75], ["Ti", -10.7, -2.04, 6.37], ["Ti", -7.13, 0.01, 16.99], ["Ti", -8.32, 2.05, 6.36], ["Ti", -4.75, 4.09, 16.98], ["Ti", -5.94, 6.13, 6.38], ["Ti", -7.13, 4.08, 4.25], ["Ti", -8.33, -2.04, 10.63], ["Ti", -9.51, -4.08, 8.5], ["Ti", -5.94, 2.05, 10.61], ["Ti", -7.13, 0.0, 8.49], ["Ti", 1.16, -2.02, 10.6], ["Ti", 0.0, -4.08, 8.48], ["Ti", -8.3, 10.21, 14.81], ["Ti", -9.45, 8.2, 12.67], ["Ti", -10.7, 2.06, 19.11], ["Ti", -11.88, -0.05, 16.98], ["Ti", -13.08, 2.05, 6.36], ["Ti", -9.51, 4.09, 16.98], ["Ti", -10.71, 6.19, 6.36], ["Ti", -7.13, 8.17, 16.97], ["Ti", -13.11, -2.05, 10.62], ["Ti", -14.28, -4.06, 8.55], ["Ti", -10.7, 2.05, 10.61], ["Ti", -11.89, 0.01, 8.49], ["Ti", -8.32, 6.19, 10.62], ["Ti", -9.51, 4.08, 8.49]]}, "notes_on_the_results": {"doubts": ["In r²SCAN, PBEsol and LDA a higher range of η moves the value by over 20%."]}, "run_times": ["relaxations with the learned potential PET-MAD, and not DFT, 4 runs (210 atoms): 17 to 36 s each on 4 vCPUs (AMD EPYC, Intel Xeon).", "PBEsol relaxation, in VASP, 4 runs (210 atoms): 601 to 1,653 s each on 32 vCPUs (AMD EPYC, Intel Xeon).", "r²SCAN single point with optical matrix elements, in VASP, 6 runs (210 atoms): 2,737 to 3,728 s each on 32 vCPUs (AMD EPYC, Intel Xeon).", "PBEsol single point with optical matrix elements, in VASP, 6 runs (210 atoms): 1,251 to 2,564 s each on 32 vCPUs (AMD EPYC, Intel Xeon).", "LDA single point with optical matrix elements, in VASP, 6 runs (210 atoms): 875 to 1,930 s each on 32 vCPUs (AMD EPYC, Intel Xeon)."]}